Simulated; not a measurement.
{"formula": "SrBi2Nb2O9", "space_group": "Cmc2_1", "property": "relaxed structure and ground state", "method": {"name": "rev-vdW-DF2", "program": "VASP 6.6.1", "in_general": "The crystal is relaxed with density functional theory in VASP, a plane-wave PAW code, using rev-vdW-DF2, a nonlocal van der Waals functional, with spin. DFT starts from a learned potential's guess (PET-MAD or PET-OMat) where that lies near the starting structure, and from the starting structure too where the guess goes far. A few collinear magnetic orders are tried wherever a moment survives, and the relaxation keeps the starting symmetry unless such an order lowers it. All this is at 0 K, for perfectly ordered crystals, without zero-point energy, spin–orbit coupling or a Hubbard U. VASP gives the energies, forces and stresses, and our own optimiser moves the atoms and the cell, with the stress corrected for the finite cutoff.", "caveats": ["Spin–orbit coupling, which is left out, may narrow this gap. In our tests on 266 insulators with bismuth, pooled over methods from PBE and r²SCAN to hybrids and G₀W₀, it took 0.45 eV off the gap in the median, and up to 1.7."]}, "values": {"volume_Å3_per_atom": 13.84, "density_g_per_cm3": 7.16, "formation_energy_eV_per_atom": -2.458, "band_gap_eV": 2.41, "least_direct_gap_eV": 2.41, "magnetic_order": "none"}, "structure": {"cell": {"a": 24.94, "b": 5.571, "c": 5.577}, "sites": [["Sr", "4a", 0, 0.2486, 0], ["Bi", "8b", 0.1995, 0.2213, 0.0587], ["Nb", "8b", 0.084, 0.251, 0.4926], ["O", "4a", 0, 0.3, 0.4621], ["O", "8b", 0.0677, 0.0227, 0.7403], ["O", "8b", 0.086, 0.468, 0.19], ["O", "8b", 0.1576, 0.1817, 0.463], ["O", "8b", 0.2486, 0.4875, 0.2774]], "relaxed_in": "rev-vdW-DF2", "starting_structure": "a calculated one from the Materials Project", "before_relaxation": {"space_group": "Cmc2_1", "cell": {"a": 25.405, "b": 5.648, "c": 5.688}, "sites": [["Sr", "4a", 0, 0.2484, 0], ["Bi", "8b", 0.2003, 0.2138, 0.0822], ["Nb", "8b", 0.0827, 0.2513, 0.4919], ["O", "4a", 0, 0.3065, 0.4506], ["O", "8b", 0.0653, 0.0242, 0.7326], ["O", "8b", 0.0863, 0.471, 0.1856], ["O", "8b", 0.1551, 0.1689, 0.4544], ["O", "8b", 0.2493, 0.4784, 0.291]]}}, "notes_on_the_results": {"notes": ["Relaxed SrBi₂Nb₂O₉: space group Cmc2_1, 28 atoms in the primitive cell, 13.84 Å³ per atom, 7.16 g/cm³", "Neighbours: Sr has 12 O (8 at 2.52 to 2.69 and 4 at 3.01 to 3.17 Å) [distorted SrO₁₂ cuboctahedron]. Bi has 6 O at 2.21 to 2.57 Å. Nb has 6 O at 1.88 to 2.12 Å [NbO₆ octahedron, uneven bonds, angles 81 to 101°]. O1 has 2 Nb at 2.12 Å (163° apart) and 4 Sr (2 at 2.52 to 2.59 and 2 at 3.01 to 3.06 Å). O2 has 2 Nb at 1.92 and 2.11 Å (156° apart) and 2 Sr at 2.55 and 2.63 Å. O3 has 2 Nb at 1.91 and 2.08 Å (161° apart) and 2 Sr at 2.69 and 3.17 Å. O4 has 1 Nb at 1.88 Å and 2 Bi at 2.50 and 2.53 Å. O5 has 4 Bi at 2.21 to 2.57 Å. The shortest Sr–Nb distance is 3.46 Å, Bi–Bi 3.72 Å, Bi–Nb 3.76 Å, Sr–Sr 3.93 Å and Nb–Nb 3.93 Å.", "Formation energy: −2.458 eV per atom, from fcc Sr (space group Fm-3m), rhombohedral Bi (space group R-3m), bcc Nb (space group Im-3m) and O₂ molecules.", "Magnetism: no moments survive from a start with parallel spins.", "Band gap (rev-vdW-DF2): 2.41 eV, direct, at the zone-boundary point k = (1, 0, 0). The conduction bands are as low at Γ, to within 0.01 eV. Spin–orbit coupling, which is left out, may narrow this gap. In our tests on 266 insulators with bismuth, pooled over methods from PBE and r²SCAN to hybrids and G₀W₀, it took 0.45 eV off the gap in the median, and up to 1.7. Here k is in the reciprocal axes of the conventional cell."]}, "run_times": {"this_calculation": ["The learned potential PET-MAD, first guess at the structure, which DFT may not use (28 atoms): 14 s on 4 vCPUs (AMD EPYC).", "VASP, rev-vdW-DF2 single point, 2 runs (28 atoms): 3.9 min (20 k-points, spin-polarised, light settings) and 5.9 min (60 k-points) on 32 vCPUs.", "The learned potential PET-OMat, finite-difference Hessian to precondition DFT's relaxation (28 atoms): 15 s on 4 vCPUs (AMD EPYC).", "VASP, rev-vdW-DF2 relaxation (28 atoms, 20 k-points, 5 steps): 13 min on 32 vCPUs (AMD EPYC).", "VASP, rev-vdW-DF2 single point with band energies (28 atoms, 36 k-points, bands at 53 k-points): 9.2 min on 32 vCPUs (AMD EPYC).", "Together these used 17 vCPU-hours."]}}